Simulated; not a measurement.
{"formula": "Sc4Rh2PdGa", "space_group": "R-3m", "property": "electric field gradients and quadrupole couplings", "method": {"name": "r²SCAN", "program": "our DFT code", "known_error": "In our tests on 74 crystals, 83 quadrupole couplings of various elements lay typically 10% from the measured ones, and within 25% four times in five, though small ones can be far off."}, "notes": ["The gradients are for atoms at rest. Vzz is the tensor's principal value of largest size. A coupling is the size of eQVzz/h, for the isotope's tabulated quadrupole moment Q (Stone, IAEA, INDC(NDS)-0833, 2021). A site's number counts its element's sites in the structure's order.", "The gradient at Pd is what is left of large parts that cancel. In our repeats of gradients over 0.3 × 10²¹ V/m² that passed our other checks, our DFT code's and VASP's sizes differed by over a quarter at 3 of 36 sites of Pd and 12 of 55 of Pt."], "caution": "Some of these results are doubtful; see the notes after them.", "structure": {"cell": {"a": 4.612, "c": 22.746}, "sites": [["Sc", "6c", 0, 0, 0.1234], ["Sc", "6c", 0, 0, 0.3739], ["Rh", "6c", 0, 0, 0.25], ["Pd", "3a", 0, 0, 0], ["Ga", "3b", 0, 0, 0.5]], "relaxed_in": "r²SCAN", "starting_structure": "a calculated one from the Alexandria database"}, "values": {"sites": {"Sc1": {"Vzz_1e21_V_per_m2": -0.56, "asymmetry": 0.0, "isotope": "45Sc", "quadrupole_coupling_size_MHz": 2.99, "highest_NQR_line_MHz": 0.641}, "Sc2": {"Vzz_1e21_V_per_m2": 0.65, "asymmetry": 0.0, "isotope": "45Sc", "quadrupole_coupling_size_MHz": 3.44, "highest_NQR_line_MHz": 0.737}, "Rh": {"Vzz_1e21_V_per_m2": -0.33, "asymmetry": 0.0}, "Pd": {"Vzz_1e21_V_per_m2": -0.35, "asymmetry": 0.0, "isotope": "105Pd", "quadrupole_coupling_size_MHz": 5.59, "highest_NQR_line_MHz": 1.68}, "Ga": {"Vzz_1e21_V_per_m2": 0.48, "asymmetry": 0.0, "Vzz_axis": "along c (towards a neighbouring Sc)", "isotope": "69Ga", "quadrupole_coupling_size_MHz": 1.97, "highest_NQR_line_MHz": 0.984}}}, "ground_state": {"method": "r²SCAN", "program": "our DFT code", "energy_above_hull_meV_per_atom": 41, "magnetic_order": "none"}, "notes_on_the_results": {"notes": ["By Löwdin's projections, Ga's p orbital along the axis of Vzz holds 0.95 electrons, and the two across it 0.95 each on average. These counts move charge from anions to cations, so they compare only between sites with like neighbours, and to about 0.03 electron. In our tests an imbalance of under 0.2 electron followed the gradient poorly.", "At Sc1, Sc2, Rh and Pd, a coarser mesh of k-points may change the gradient by up to a quarter, or by 0.04 × 10²¹ V/m² where it is small."]}, "run_times": {"this_property": ["Our DFT code, r²SCAN single point with electric field gradients (8 atoms, 2,916 k-points): 13 s on 16 vCPUs (AMD EPYC).", "Our DFT code, r²SCAN single point with electric field gradients (8 atoms, 1,372 k-points): 17 s on 4 vCPUs (AMD EPYC).", "Our DFT code, r²SCAN single point (8 atoms, 784 k-points): 25 s on 4 vCPUs (AMD EPYC).", "Together these used 6.3 vCPU-minutes."]}}